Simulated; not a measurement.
{"formula": "Sr3Cu2Fe2O5Se2", "space_group": "I4/mmm", "property": "surface energy and band edges", "of": {"face": "(1 0 1)", "terminations": ["Se, with Cu at 0.22 Å beneath it as cut", "FeO, with O at 0.29 Å beneath it as cut"]}, "method": {"name": "r²SCAN on a slab", "program": "dft"}, "notes": ["Those differ slightly, which adds to the error of any difference between the runs, and can by itself fail a check.", "The cut breaks 11.1 Sr–O (2.53 to 2.90 Å), 7.4 Sr–Se (3.19 Å), 3.7 Cu–Cu (2.79 Å), 3.7 Cu–Se (2.50 Å) and 3.7 Fe–O (1.99 Å) bonds per nm², besides 1.8 Fe–Se (3.39 Å) contacts, for the two new faces together.", "The slab's two sides differ, so its energy and stress are their means, and any pair of numbers is in the order of the terminations.", "The slab is bare and stoichiometric. A learned potential (PET-OMat) chose its cut and starting positions, from which r²SCAN relaxed it, with its middle held.", "The remaining notes are on the crystal's structure and ground state.", "r²SCAN can choose the wrong magnetic order, or give one to a crystal that really has none."], "caution": "Some of these results are doubtful; see the notes after them.", "structure": {"cell": {"a": 3.943, "c": 27.14}, "sites": [["Sr", "2a", 0, 0, 0], ["Sr", "4e", 0, 0, 0.1367], ["Cu", "4d", 0, 0.5, 0.25], ["Fe", "4e", 0, 0, 0.4311], ["O", "2b", 0, 0, 0.5], ["O", "8g", 0, 0.5, 0.0783], ["Se", "4e", 0, 0, 0.3064]], "relaxed_in": "r²SCAN", "starting_structure": "a calculated one from the Materials Project", "slab": {"atoms": 140, "thickness_A": 19.5, "surface_cell": {"a": 7.89, "b": 13.85, "gamma": 98.2}}}, "values": {"mean_surface_energy_J_per_m2": null, "ionisation_energy_eV": null, "electron_affinity_eV": null}, "ground_state": {"method": "r²SCAN", "program": "dft", "energy_above_hull_meV_per_atom": 0, "magnetic_order": "antiferromagnetic"}, "notes_on_the_results": {"notes": ["The slab, or the cell that it's set against, may not have kept the crystal's state of spins and orbitals, since the slab has under a quarter of that cell's gap. So its figures are unreliable, and none is given as a value.", "The remaining notes are on the crystal's structure and ground state.", "Without a U, the gap in r²SCAN of a compound with moments on an open d shell can be several times too narrow."], "on_the_method": {"known_error": "None applies, since it gives no value."}}, "run_times": {"this_property": ["The learned potential PET-OMat, first guess at the structure, which DFT may not use (28 atoms): 10 s on 4 vCPUs (AMD EPYC).", "The learned potential PET-OMat, screening and relaxations of candidate slabs, 4 runs: from 72 s (at most 96 atoms, 1 face) to 3.6 min (at most 172 atoms, 5 faces) on 16 vCPUs (Intel Xeon), summing to 9.5 min.", "r²SCAN relaxation in a fixed cell, 9 runs (spin-polarised, cell with vacuum): from 29 s (28 atoms, 16 k-points, 5 steps) to 14 min (140 atoms, 15 k-points, 6 steps) on 16 vCPUs (AMD EPYC), summing to 71 min.", "r²SCAN relaxation in a fixed cell, 2 runs (15 k-points, spin-polarised, cell with vacuum): 14 min (168 atoms, 7 steps) and 19 min (140 atoms, 6 steps) on 32 vCPUs (AMD EPYC).", "r²SCAN single point, 12 runs (spin-polarised): from 15 s (28 atoms, 9 k-points, cell with vacuum) to 14 min (84 atoms, 28 k-points, cell with vacuum) on 16 vCPUs (AMD EPYC), summing to 49 min.", "r²SCAN single point, 4 runs (28 k-points, spin-polarised, cell with vacuum): from 18 min to 39 min (both of those: 140 atoms) on 32 vCPUs (Intel Xeon), summing to 1.9 h.", "r²SCAN single point with band energies, 3 runs (spin-polarised): from 28 s (28 atoms, 72 k-points, bands at 1 k-point) to 3.3 min (56 atoms, 36 k-points, bands at 28 k-points, cell with vacuum) on 16 vCPUs (AMD EPYC), summing to 4.4 min.", "r²SCAN single point with band energies, 2 runs (140 atoms, 28 k-points, bands at 17 k-points, spin-polarised, cell with vacuum): 25 to 51 min each on 32 vCPUs (Intel Xeon).", "HSE06 single point with band energies (28 atoms, 36 k-points, bands at 2 k-points, spin-polarised): 1.8 min on 32 vCPUs (AMD EPYC).", "HSE06 single point (28 atoms, 9 k-points, spin-polarised, cell with vacuum): 24 min on 16 vCPUs (AMD EPYC).", "r²SCAN single point (140 atoms, 12 k-points, spin-polarised, cell with vacuum): 48 min on 32 vCPUs (AMD EPYC).", "HSE06 single point, out of memory, 2 runs (84 atoms, 6 k-points, spin-polarised, cell with vacuum): 49 to 71 s each on 16 vCPUs (AMD EPYC).", "Together these used 186 vCPU-hours.", "These runs were for 4 cuts of its faces together."]}}